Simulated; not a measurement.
{"formula": "BaBrCl", "space_group": "Pnma", "property": "relaxed structure and formation energy", "method": {"name": "r²SCAN+rVV10", "program": "our DFT code"}, "notes": ["A learned potential took the relaxation's first steps, and DFT finished it. No distortion of lower symmetry was looked for, except any that an order of spins or orbitals brings, so the crystal may be unstable against one.", "The hull is built from a list of measured and predicted phases of these elements, in the same method. Most of those were relaxed by a learned potential and then loosely by DFT, which in a few left the potential's cell as it was.", "A crystal with this formula and space group has been made, but this one began from another, predicted structure, and needn't have the same arrangement of atoms.", "The formation energy is relative to bcc Ba, solid Br₂ and Cl₂ molecules.", "The relaxed crystal is itself among the listed phases, one from the Materials Project.", "The gap of a halide in r²SCAN+rVV10 is typically 25 to 35% too narrow, by our tests."], "values": {"formation_energy_eV_per_atom": -2.83, "energy_above_hull_meV_per_atom": 0, "cohesive_energy_eV_per_atom": 4.5, "band_gap_eV": 4.89, "gap_is_direct": true, "least_direct_gap_eV": 4.89, "density_g_per_cm3": 4.54, "volume_Å3_per_atom": 30.82, "magnetic_order": "none", "dimensions_of_bonding": 3, "is_polar": false, "nearest_neighbours_Å": {"Ba–Cl": 3.09, "Ba–Br": 3.38}, "neighbours": {"Ba": "4 Cl (2 at 3.09, 1 at 3.10 and 1 at 3.13 Å) and 5 Br (1 at 3.38, 2 at 3.42 and 2 at 3.52 Å)", "Br": "5 Ba (1 at 3.38, 2 at 3.42 and 2 at 3.52 Å)", "Cl": "4 Ba (2 at 3.09, 1 at 3.10 and 1 at 3.13 Å)"}, "lowest_mixture_of_other_formulas": [{"formula": "Ba3Br4Cl2", "space_group": "P1", "share_of_atoms": 0.75, "formation_energy_eV_per_atom": -2.736, "structure_is_from": "the Materials Project"}, {"formula": "BaCl2", "space_group": "Pnma", "share_of_atoms": 0.25, "formation_energy_eV_per_atom": -3.03, "structure_is_from": "the Materials Project"}], "energy_above_that_mixture_meV_per_atom": -21}, "measured": ["Measured on BaClBr (Pnma): density 4.5 g/cm³ (Eu-doped)."], "structure": {"cell": {"a": 8.132, "b": 4.796, "c": 9.482}, "sites": [["Ba", "4c", 0.2361, 0.25, 0.1223], ["Br", "4c", 0.4704, 0.25, 0.828], ["Cl", "4c", 0.3565, 0.25, 0.433]], "relaxed_in": "r²SCAN+rVV10", "before_relaxation": {"source": "a calculated one from the Alexandria database", "space_group": "Pnma", "cell": {"a": 8.317, "b": 4.893, "c": 9.613}, "sites": [["Ba", "4c", 0.2354, 0.25, 0.1204], ["Br", "4c", 0.4716, 0.25, 0.8298], ["Cl", "4c", 0.3575, 0.25, 0.432]]}}, "notes_on_the_results": {"notes": ["Through its 5 Br and 4 Cl, Ba shares faces with 4 Ba, edges with 8 Ba, and corners with 4 Ba.", "Only estimates put some other structures of this formula higher, so one may still be lower. They rest partly on a stored DFT result in VASP's r²SCAN+rVV10, shifted by a fit to the scale of our DFT code's r²SCAN+rVV10, and partly on a structure that a learned potential relaxed, and DFT didn't. Of those with another symmetry than this one, the nearest is in space group F-43m, and is estimated to lie about 75 meV per atom higher.", "No moments survive from a start with parallel spins.", "The band gap is direct, at Γ."], "on_the_method": {"known_error": "On compounds with a large volume per atom in our tests, it missed measured formation enthalpies by 0.06 eV per atom and volumes by 1.7% on average. Its competing phases and elements may have used any of our builds. Put on one zero, their energies agreed within 0.13 meV per atom in nine of ten, but about one magnetic run in fifty ended in another state."}}, "run_times": {"relaxation_and_ground_state": ["The learned potential PET-MAD, first guess at the structure, which DFT may not use (12 atoms): 14 s on 4 vCPUs (AMD EPYC).", "Our DFT code, r²SCAN+rVV10 single point, 2 runs (12 atoms): 19 s (45 k-points, spin-polarised) and 21 s (108 k-points) on 4 vCPUs (Intel Xeon).", "Our DFT code, r²SCAN+rVV10 relaxation (12 atoms, 45 k-points, 5 steps): 10 s on 16 vCPUs (Intel Xeon).", "Our DFT code, r²SCAN+rVV10 single point with band energies (12 atoms, 45 k-points, bands at 54 k-points): 8 s on 16 vCPUs (Intel Xeon).", "Our DFT code, r²SCAN+rVV10 single point with band energies (12 atoms, 45 k-points, bands at 4 k-points): 13 s on 4 vCPUs (Intel Xeon).", "Together these used 9.3 vCPU-minutes."]}}